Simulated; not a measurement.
{"material": "Si₀.₅₉₃₇₅Ge₀.₄₀₆₂₅/Si₀.₆₅₆₂₅Ge₀.₂₁₈₇₅Sn₀.₁₂₅ on Si(001)", "family": "junctions of silicon, germanium and tin", "design": {"substrate": "Si", "face": "001", "first": "Si0.59375Ge0.40625", "second": "Si0.65625Ge0.21875Sn0.125"}, "junction": "Si₀.₅₉₃₇₅Ge₀.₄₀₆₂₅/Si₀.₆₅₆₂₅Ge₀.₂₁₈₇₅Sn₀.₁₂₅ on Si(001)", "substrate": "Si", "face": "001", "method": "VASP. Each layer is strained to the substrate's lattice and relaxed in r²SCAN+rVV10. Its band edges are HSE06's, plus the shift that spin–orbit coupling gives the valence edge in r²SCAN. A superlattice of the two, relaxed in r²SCAN, lines them up. An alloy's conduction edge is the centre of its lowest unfolded valley. Its valence edge comes from the centre of its cell's three top levels, split again by the standard three-band formula, with its parents' calculated splitting under this strain and the cell's own strength of spin–orbit coupling.", "check_against_measurements": {"summary": "Against 19 measured junctions on (001), the barrier for holes missed by 0.10 eV on average, which passed narrowly. Most were measured by only one laboratory each, 17 have pure silicon as one side, and only three differ in tin, by up to 10%. The four barriers for electrons all join silicon to alloys with at most 35% germanium, so those in germanium-rich or tin alloys are unchecked, as are junctions of germanium with its tin alloys, the (110) face and the gaps.", "properties": {"barrier for holes": {"bar": "met", "least_change_taken_as_resolved": "0.2 eV"}, "barrier for electrons": {"bar": "missed, with only four measured junctions against the six needed, though those were 0.05 eV off on average", "least_change_taken_as_resolved": "0.2 eV"}}}, "limits": "The atoms are at rest and the interfaces abrupt. Each layer is taken as coherent and uniform, whether or not it could be grown so. This method's gaps are mostly too small, by up to about 0.3 eV in cubic III–V compounds, 0.5 in cubic II–VI ones and 0.9 in ZnO, so it can close a narrow gap that is really open. Against the centre of the top levels in cells of 256 atoms, in r²SCAN without spin–orbit coupling, an alloy's valence edge was mostly within 0.04 eV, but up to 0.12 too low in alloys of very unlike anions, whose highest, partly localised level lay up to 0.18 above it. The small cell also mixes the valleys, so the conduction edge can lie 0.3 eV above the cell's lowest level, and is then uncertain by about 0.1.", "definition": "A barrier is the step in energy that a carrier meets in passing from the first layer into the second, as the mean of the superlattice's two interfaces. For electrons it is the second layer's conduction edge less the first's, and for holes the first layer's valence edge less the second's.", "barriers_eV": {"HSE06": {"electrons": -0.096, "holes": -0.226}, "HSE06 with spin–orbit coupling": {"electrons": -0.096, "holes": -0.248}}, "alignment_as_calculated": "of type I, with both carriers in the second layer, though its smaller barrier is near enough to zero for the method's error to change the type", "first_layer": {"material": "Si0.59375Ge0.40625", "cell": "one special quasirandom structure of 32 atoms", "unstrained_a_by_Vegards_law_A": 5.521, "mean_strain_in_plane_percent": -1.61, "strain_along_growth_axis_percent": 0.97, "mean_tensile_stress_in_plane_GPa": -2.6, "mean_bond_lengths_A": {"Ge–Ge": 2.417, "Si–Ge": 2.381, "Si–Si": 2.343}, "band_gap_eV": {"HSE06": 0.883, "HSE06 with spin–orbit coupling": 0.831}, "HSE06_valleys_above_conduction_edge_eV": {"Δ": [0.0, 0.0, 0.21], "X": [0.14, 0.13, 0.3], "L": [0.71, 0.7, 0.72, 0.7], "Γ": [2.03]}, "splitting_of_top_two_valence_bands_from_its_parents_under_this_strain_eV": 0.078, "small_cells_own_highest_level_above_the_valence_edge_eV": 0.005, "structure_before_relaxing": {"cell_A": [[7.682, 0.0, 0.0], [0.0, 7.682, 0.0], [0.0, 0.0, 11.212]], "symbols": ["Ge", "Si", "Si", "Si", "Ge", "Ge", "Si", "Si", "Ge", "Si", "Si", "Si", "Si", "Si", "Si", "Ge", "Ge", "Si", "Ge", "Si", "Si", "Ge", "Ge", "Ge", "Si", "Si", "Si", "Ge", "Si", "Ge", "Ge", "Si"], "positions_A": [[0.0, 0.0, 0.701], [1.92, 0.0, 2.102], [1.92, 1.92, 3.504], [0.0, 1.92, 4.905], [0.0, 0.0, 6.307], [1.92, 0.0, 7.708], [1.92, 1.92, 9.11], [0.0, 1.92, 10.511], [0.0, 3.841, 0.701], [1.92, 3.841, 2.102], [1.92, 5.762, 3.504], [0.0, 5.762, 4.905], [0.0, 3.841, 6.307], [1.92, 3.841, 7.708], [1.92, 5.762, 9.11], [0.0, 5.762, 10.511], [3.841, 0.0, 0.701], [5.762, 0.0, 2.102], [5.762, 1.92, 3.504], [3.841, 1.92, 4.905], [3.841, 0.0, 6.307], [5.762, 0.0, 7.708], [5.762, 1.92, 9.11], [3.841, 1.92, 10.511], [3.841, 3.841, 0.701], [5.762, 3.841, 2.102], [5.762, 5.762, 3.504], [3.841, 5.762, 4.905], [3.841, 3.841, 6.307], [5.762, 3.841, 7.708], [5.762, 5.762, 9.11], [3.841, 5.762, 10.511]]}, "structure_after_relaxing": {"cell_A": [[7.682, 0.0, 0.0], [0.0, 7.682, 0.0], [0.0, 0.0, 11.149]], "symbols": ["Ge", "Si", "Si", "Si", "Ge", "Ge", "Si", "Si", "Ge", "Si", "Si", "Si", "Si", "Si", "Si", "Ge", "Ge", "Si", "Ge", "Si", "Si", "Ge", "Ge", "Ge", "Si", "Si", "Si", "Ge", "Si", "Ge", "Ge", "Si"], "positions_A": [[0.014, 0.027, 0.723], [1.917, 0.003, 2.146], [1.931, 1.929, 3.489], [0.032, 1.952, 4.861], [0.014, -0.008, 6.217], [1.946, -0.0, 7.685], [1.9, 1.952, 9.054], [0.029, 1.926, 10.448], [0.01, 3.816, 0.728], [1.944, 3.839, 2.12], [1.901, 5.755, 3.468], [0.009, 5.729, 4.84], [0.038, 3.848, 6.24], [1.918, 3.84, 7.656], [1.952, 5.729, 9.048], [0.033, 5.758, 10.441], [3.827, -0.031, 0.729], [5.766, -0.02, 2.115], [5.751, 1.931, 3.496], [3.809, 1.925, 4.889], [3.826, 0.025, 6.242], [5.736, 0.004, 7.631], [5.784, 1.929, 9.075], [3.81, 1.953, 10.476], [3.83, 3.869, 0.733], [5.737, 3.861, 2.09], [5.782, 5.75, 3.474], [3.834, 5.758, 4.868], [3.805, 3.818, 6.262], [5.765, 3.837, 7.603], [5.727, 5.752, 9.068], [3.807, 5.729, 10.469]]}}, "second_layer": {"material": "Si0.65625Ge0.21875Sn0.125", "cell": "one special quasirandom structure of 32 atoms", "unstrained_a_by_Vegards_law_A": 5.617, "mean_strain_in_plane_percent": -3.29, "strain_along_growth_axis_percent": 2.4, "mean_tensile_stress_in_plane_GPa": -5.3, "mean_bond_lengths_A": {"Ge–Ge": 2.424, "Ge–Sn": 2.549, "Si–Ge": 2.385, "Si–Si": 2.34, "Si–Sn": 2.513, "Sn–Sn": 2.678}, "band_gap_eV": {"HSE06": 0.561, "HSE06 with spin–orbit coupling": 0.487}, "HSE06_valleys_above_conduction_edge_eV": {"Δ": [0.01, 0.0, 0.4], "X": [0.07, 0.05, 0.44], "L": [0.75, 0.74, 0.74, 0.73], "Γ": [1.89]}, "splitting_of_top_two_valence_bands_from_its_parents_under_this_strain_eV": 0.122, "small_cells_own_highest_level_above_the_valence_edge_eV": 0.068, "structure_before_relaxing": {"cell_A": [[7.682, 0.0, 0.0], [0.0, 7.682, 0.0], [0.0, 0.0, 11.593]], "symbols": ["Sn", "Si", "Si", "Si", "Si", "Ge", "Si", "Ge", "Si", "Si", "Si", "Ge", "Si", "Si", "Ge", "Sn", "Sn", "Si", "Si", "Si", "Sn", "Ge", "Ge", "Si", "Ge", "Si", "Si", "Si", "Si", "Si", "Si", "Si"], "positions_A": [[0.0, 0.0, 0.725], [1.92, 0.0, 2.174], [1.92, 1.92, 3.623], [0.0, 1.92, 5.072], [0.0, 0.0, 6.521], [1.92, 0.0, 7.97], [1.92, 1.92, 9.42], [0.0, 1.92, 10.869], [0.0, 3.841, 0.725], [1.92, 3.841, 2.174], [1.92, 5.762, 3.623], [0.0, 5.762, 5.072], [0.0, 3.841, 6.521], [1.92, 3.841, 7.97], [1.92, 5.762, 9.42], [0.0, 5.762, 10.869], [3.841, 0.0, 0.725], [5.762, 0.0, 2.174], [5.762, 1.92, 3.623], [3.841, 1.92, 5.072], [3.841, 0.0, 6.521], [5.762, 0.0, 7.97], [5.762, 1.92, 9.42], [3.841, 1.92, 10.869], [3.841, 3.841, 0.725], [5.762, 3.841, 2.174], [5.762, 5.762, 3.623], [3.841, 5.762, 5.072], [3.841, 3.841, 6.521], [5.762, 3.841, 7.97], [5.762, 5.762, 9.42], [3.841, 5.762, 10.869]]}, "structure_after_relaxing": {"cell_A": [[7.682, 0.0, 0.0], [0.0, 7.682, 0.0], [0.0, 0.0, 11.503]], "symbols": ["Sn", "Si", "Si", "Si", "Si", "Ge", "Si", "Ge", "Si", "Si", "Si", "Ge", "Si", "Si", "Ge", "Sn", "Sn", "Si", "Si", "Si", "Sn", "Ge", "Ge", "Si", "Ge", "Si", "Si", "Si", "Si", "Si", "Si", "Si"], "positions_A": [[0.003, 0.089, 0.875], [1.969, 0.007, 2.414], [1.918, 1.982, 3.653], [-0.004, 1.944, 5.056], [-0.002, 0.026, 6.451], [1.836, 0.057, 7.948], [1.929, 2.005, 9.318], [0.033, 2.054, 10.752], [0.003, 3.762, 0.852], [1.906, 3.823, 2.173], [1.926, 5.691, 3.616], [0.004, 5.737, 5.06], [-0.001, 3.813, 6.476], [1.935, 3.8, 7.807], [2.004, 5.694, 9.224], [-0.03, 5.649, 10.745], [3.842, -0.006, 0.713], [5.717, 0.012, 2.413], [5.764, 1.981, 3.653], [3.843, 2.076, 4.946], [3.838, 0.012, 6.364], [5.841, -0.0, 7.945], [5.756, 2.001, 9.321], [3.817, 2.015, 10.696], [3.842, 3.838, 0.716], [5.78, 3.814, 2.172], [5.758, 5.691, 3.615], [3.838, 5.602, 4.948], [3.839, 3.822, 6.439], [5.743, 3.843, 7.803], [5.672, 5.69, 9.218], [3.865, 5.662, 10.675]]}}, "superlattice_before_relaxing": {"cell_A": [[7.682, 0.0, 0.0], [0.0, 7.682, 0.0], [0.0, 0.0, 33.979]], "symbols": ["Ge", "Si", "Si", "Si", "Ge", "Ge", "Si", "Si", "Ge", "Si", "Si", "Si", "Si", "Si", "Si", "Ge", "Ge", "Si", "Ge", "Si", "Si", "Ge", "Ge", "Ge", "Si", "Si", "Si", "Ge", "Si", "Ge", "Ge", "Si", "Ge", "Si", "Si", "Si", "Ge", "Si", "Si", "Si", "Ge", "Si", "Ge", "Si", "Si", "Si", "Si", "Ge", "Sn", "Si", "Si", "Si", "Si", "Ge", "Si", "Ge", "Si", "Si", "Si", "Ge", "Si", "Si", "Ge", "Sn", "Sn", "Si", "Si", "Si", "Sn", "Ge", "Ge", "Si", "Ge", "Si", "Si", "Si", "Si", "Si", "Si", "Si", "Sn", "Si", "Si", "Si", "Si", "Si", "Si", "Ge", "Sn", "Si", "Si", "Si", "Ge", "Si", "Si", "Si"], "positions_A": [[0.014, 0.027, 0.723], [1.917, 0.003, 2.146], [1.931, 1.929, 3.489], [0.032, 1.952, 4.861], [0.014, 7.674, 6.217], [1.946, 7.682, 7.685], [1.9, 1.952, 9.054], [0.029, 1.926, 10.448], [0.01, 3.816, 0.728], [1.944, 3.839, 2.12], [1.901, 5.755, 3.468], [0.009, 5.729, 4.84], [0.038, 3.848, 6.24], [1.918, 3.84, 7.656], [1.952, 5.729, 9.048], [0.033, 5.758, 10.441], [3.827, 7.651, 0.729], [5.766, 7.662, 2.115], [5.751, 1.931, 3.496], [3.809, 1.925, 4.889], [3.826, 0.025, 6.242], [5.736, 0.004, 7.631], [5.784, 1.929, 9.075], [3.81, 1.953, 10.476], [3.83, 3.869, 0.733], [5.737, 3.861, 2.09], [5.782, 5.75, 3.474], [3.834, 5.758, 4.868], [3.805, 3.818, 6.262], [5.765, 3.837, 7.603], [5.727, 5.752, 9.068], [3.807, 5.729, 10.469], [0.014, 0.027, 11.872], [1.917, 0.003, 13.295], [1.931, 1.929, 14.638], [0.032, 1.952, 16.01], [0.01, 3.816, 11.877], [1.944, 3.839, 13.269], [1.901, 5.755, 14.617], [0.009, 5.729, 15.989], [3.827, 7.651, 11.878], [5.766, 7.662, 13.264], [5.751, 1.931, 14.645], [3.809, 1.925, 16.038], [3.83, 3.869, 11.882], [5.737, 3.861, 13.239], [5.782, 5.75, 14.623], [3.834, 5.758, 16.017], [0.003, 0.089, 17.599], [1.969, 0.007, 19.138], [1.918, 1.982, 20.376], [7.678, 1.944, 21.78], [7.68, 0.026, 23.175], [1.836, 0.057, 24.671], [1.929, 2.005, 26.041], [0.033, 2.054, 27.475], [0.003, 3.762, 17.575], [1.906, 3.823, 18.896], [1.926, 5.691, 20.339], [0.004, 5.737, 21.784], [7.681, 3.813, 23.2], [1.935, 3.8, 24.53], [2.004, 5.694, 25.947], [7.652, 5.649, 27.468], [3.842, 7.676, 17.437], [5.717, 0.012, 19.136], [5.764, 1.981, 20.376], [3.843, 2.076, 21.669], [3.838, 0.012, 23.087], [5.841, 7.682, 24.669], [5.756, 2.001, 26.044], [3.817, 2.015, 27.419], [3.842, 3.838, 17.44], [5.78, 3.814, 18.895], [5.758, 5.691, 20.339], [3.838, 5.602, 21.672], [3.839, 3.822, 23.162], [5.743, 3.843, 24.527], [5.672, 5.69, 25.941], [3.865, 5.662, 27.398], [0.003, 0.089, 29.102], [1.969, 0.007, 30.641], [1.918, 1.982, 31.879], [7.678, 1.944, 33.283], [0.003, 3.762, 29.078], [1.906, 3.823, 30.4], [1.926, 5.691, 31.843], [0.004, 5.737, 33.287], [3.842, 7.676, 28.94], [5.717, 0.012, 30.64], [5.764, 1.981, 31.88], [3.843, 2.076, 33.173], [3.842, 3.838, 28.943], [5.78, 3.814, 30.399], [5.758, 5.691, 31.842], [3.838, 5.602, 33.175]]}, "superlattice_after_relaxing": {"cell_A": [[7.682, 0.0, 0.0], [0.0, 7.682, 0.0], [0.0, 0.0, 33.979]], "symbols": ["Ge", "Si", "Si", "Si", "Ge", "Ge", "Si", "Si", "Ge", "Si", "Si", "Si", "Si", "Si", "Si", "Ge", "Ge", "Si", "Ge", "Si", "Si", "Ge", "Ge", "Ge", "Si", "Si", "Si", "Ge", "Si", "Ge", "Ge", "Si", "Ge", "Si", "Si", "Si", "Ge", "Si", "Si", "Si", "Ge", "Si", "Ge", "Si", "Si", "Si", "Si", "Ge", "Sn", "Si", "Si", "Si", "Si", "Ge", "Si", "Ge", "Si", "Si", "Si", "Ge", "Si", "Si", "Ge", "Sn", "Sn", "Si", "Si", "Si", "Sn", "Ge", "Ge", "Si", "Ge", "Si", "Si", "Si", "Si", "Si", "Si", "Si", "Sn", "Si", "Si", "Si", "Si", "Si", "Si", "Ge", "Sn", "Si", "Si", "Si", "Ge", "Si", "Si", "Si"], "positions_A": [[0.001, 0.023, 0.662], [1.917, 0.001, 2.085], [1.929, 1.919, 3.453], [0.037, 1.947, 4.838], [0.016, 7.672, 6.195], [1.948, 7.681, 7.661], [1.902, 1.947, 9.035], [0.032, 1.916, 10.432], [0.004, 3.808, 0.71], [1.944, 3.836, 2.094], [1.901, 5.759, 3.429], [0.014, 5.731, 4.812], [0.041, 3.848, 6.215], [1.919, 3.841, 7.638], [1.953, 5.734, 9.03], [0.035, 5.768, 10.426], [3.844, 7.665, 0.675], [5.769, 7.661, 2.085], [5.755, 1.924, 3.478], [3.805, 1.921, 4.859], [3.824, 0.023, 6.215], [5.733, 0.003, 7.605], [5.783, 1.922, 9.058], [3.808, 1.947, 10.464], [3.841, 3.852, 0.724], [5.742, 3.857, 2.083], [5.785, 5.753, 3.451], [3.831, 5.759, 4.838], [3.803, 3.816, 6.235], [5.765, 3.837, 7.583], [5.725, 5.758, 9.052], [3.804, 5.737, 10.459], [0.02, 0.028, 11.883], [1.917, 0.006, 13.329], [1.928, 1.963, 14.65], [0.019, 2.024, 16.008], [0.012, 3.815, 11.843], [1.939, 3.841, 13.24], [1.896, 5.727, 14.626], [-0.005, 5.658, 15.986], [3.821, 7.653, 11.89], [5.765, 7.665, 13.276], [5.751, 1.959, 14.631], [3.819, 2.01, 16.023], [3.827, 3.87, 11.859], [5.742, 3.865, 13.198], [5.785, 5.729, 14.607], [3.845, 5.677, 15.993], [0.001, -0.007, 17.52], [1.907, -0.003, 19.161], [1.868, 1.99, 20.374], [7.675, 1.949, 21.821], [7.679, 0.026, 23.204], [1.84, 0.06, 24.69], [1.926, 2.009, 26.063], [0.035, 2.068, 27.513], [-0.001, 3.847, 17.449], [1.852, 3.84, 18.896], [1.906, 5.688, 20.365], [0.003, 5.733, 21.824], [7.68, 3.814, 23.235], [1.942, 3.795, 24.545], [2.001, 5.689, 25.966], [7.651, 5.635, 27.507], [3.838, 7.703, 17.559], [5.773, -0.002, 19.157], [5.81, 1.989, 20.367], [3.843, 2.079, 21.625], [3.838, 0.026, 23.084], [5.836, 7.683, 24.688], [5.76, 2.005, 26.068], [3.816, 2.016, 27.43], [3.839, 3.82, 17.541], [5.827, 3.839, 18.894], [5.773, 5.689, 20.369], [3.836, 5.601, 21.679], [3.839, 3.809, 23.156], [5.736, 3.838, 24.542], [5.673, 5.684, 25.96], [3.866, 5.659, 27.409], [0.006, 0.092, 29.128], [1.986, 0.01, 30.646], [1.967, 1.962, 31.918], [7.684, 1.943, 33.225], [0.005, 3.76, 29.156], [1.948, 3.82, 30.449], [1.965, 5.71, 31.866], [0.003, 5.729, 33.222], [3.845, 7.676, 28.938], [5.704, 0.019, 30.645], [5.719, 1.963, 31.924], [3.843, 1.973, 33.323], [3.843, 3.835, 28.95], [5.74, 3.809, 30.447], [5.723, 5.71, 31.859], [3.843, 5.702, 33.269]]}, "run_times": ["r²SCAN+rVV10 relaxation of a strained layer in VASP, 2 runs (32 atoms): 846 to 1,414 s each on 16 vCPUs (AMD EPYC, Intel Xeon).", "r²SCAN and HSE06 levels of a strained layer in VASP, 2 runs (32 atoms): 1,530 to 1,617 s each on 16 vCPUs (AMD EPYC).", "r²SCAN levels of a strained layer, without and with spin–orbit coupling, in VASP, 2 runs (32 atoms): 429 to 440 s each on 16 vCPUs (AMD EPYC, Intel Xeon).", "r²SCAN relaxation of the superlattice in VASP (96 atoms): 620 s on 60 vCPUs (AMD EPYC)."]}